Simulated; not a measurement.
{"formula": "K3LiNiO4", "space_group": "C2/c", "property": "magnetic ground state among collinear orders", "method": {"name": "r²SCAN+U (U = 2.4 eV on Ni)", "program": "dft", "known_error": "On oxides and halides with a U in our tests, it told rightly whether a magnet has a net moment or is an antiferromagnet in 158 of 184, missed measured ordered moments by 0.3 μB on average, and gave an order to 10 of 11 that really have none. Its competing phases and elements may have used any of our builds. Put on one zero, their energies agreed within 0.13 meV per atom in nine of ten, but about one magnetic run in fifty ended in another state."}, "notes": ["The moments are spins alone, and a site's is that within a sphere whose radius is about 0.4 of its atom's shortest bond.", "A label such as O1 counts that element's sites, in the structure's order.", "In our tests on oxides, the gap in r²SCAN with a U missed measured ones by 0.5 eV on average, and was about as often too wide as too narrow."], "caution": "Some of these results are doubtful; see the notes after them.", "structure": {"cell": {"a": 10.466, "b": 9.425, "c": 5.717, "beta": 104.36}, "sites": [["K", "4e", 0, 0.0962, 0.25], ["K", "8f", 0.1559, 0.4105, 0.4892], ["Li", "4e", 0, 0.7735, 0.25], ["Ni", "4c", 0.25, 0.25, 0], ["O", "8f", 0.0951, 0.3191, 0.0308], ["O", "8f", 0.1627, 0.1355, 0.7591]], "relaxed_in": "r²SCAN+U (U = 2.4 eV on Ni)", "starting_structure": "a calculated one from the Open Quantum Materials Database"}, "values": {"magnetic_order": "ferromagnetic", "kind_of_order_is_decided_in_this_method": false, "net_moment_μB_per_formula_unit": 2.0, "magnetisation_T": 0.17, "site_moments_μB": {"Ni": 1.04, "O1": 0.2, "O2": 0.2}, "list_of_orders": [{"order": "parallel spins", "energy_meV_per_magnetic_atom": 0}, {"order": "spins opposed in none of the Ni–Ni pairs at 5.30 Å, all at 5.51 Å and all at 7.04 Å", "energy_meV_per_magnetic_atom": 0.3}, {"order": "spins opposed in none of the Ni–Ni pairs at 5.30 Å, half at 5.51 Å and half at 7.04 Å", "energy_meV_per_magnetic_atom": 0.5}, {"order": "spins opposed in half of the Ni–Ni pairs at 5.30 Å, 1/4 at 5.51 Å and 1/4 at 7.04 Å", "energy_meV_per_magnetic_atom": 3.2}, {"order": "spins opposed in all of the Ni–Ni pairs at 5.30 Å, half at 5.51 Å and half at 7.04 Å", "energy_meV_per_magnetic_atom": 6.3}]}, "ground_state": {"method": "r²SCAN+U", "program": "dft", "energy_above_hull_meV_per_atom": 57}, "notes_on_the_results": {"notes": ["By their coarse meshes of k-points, the list's energies can be several meV off.", "The magnetic order is undecided, since the lowest states are too close to rank with confidence. One of them has opposed spins and no net moment, and the values are for another.", "This is the lowest state found from 15 collinear starts. The list's distances and energies, per Ni, are from rougher runs with fewer k-points, on the structure relaxed from parallel spins. With the full k-points, and relaxed only where that promised a gain, the best other state lies 0.3 meV per Ni higher. The gap depends on the order: in r²SCAN+U and on the same k-points, another state, with opposed spins and no net moment, has a gap that is 0.14 eV wider. The list leaves out further states, from +3.3 up.", "The electrons with a U may settle in several states, and this is the lowest that a search found in this cell."]}}